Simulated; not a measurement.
{"formula": "Mg2TeSe", "space_group": "Cm", "property": "surface energy and band edges", "of": {"face": "(2 0 -1)", "terminations": ["Te, with Mg at 0.35 Å beneath it as cut", "Mg, with Se at 0.20 Å beneath it as cut"]}, "method": {"name": "r²SCAN+rVV10 on a slab", "program": "dft"}, "notes": ["The cut breaks 4.8 Mg–Te (2.78 Å) and 2.4 Mg–Se (2.59 Å) bonds per nm², for the two new faces together.", "The slab's two sides differ, so its energy and stress are their means, and any pair of numbers is in the order of the terminations.", "The slab is bare and stoichiometric. A learned potential (PET-OMat) chose its cut.", "The values leave out spin–orbit coupling.", "The remaining notes are on the crystal's structure and ground state.", "The gap in r²SCAN+rVV10 is typically 20 to 30% too narrow, by our tests.", "With spin–orbit coupling a gap in r²SCAN+rVV10 is usually too narrow, so it needn't be nearer the real one than the gap without."], "caution": "Some of these results are doubtful; see the notes after them.", "values": {"mean_surface_energy_J_per_m2": null, "ionisation_energy_eV": null, "electron_affinity_eV": null}, "structure": {"cell": {"a": 14.476, "b": 4.377, "c": 7.567, "beta": 100.3}, "sites": [["Mg", "2a", 0, 0, 0], ["Mg", "2a", 0.2345, 0, 0.7426], ["Mg", "2a", 0.4795, 0, 0.4596], ["Mg", "2a", 0.7451, 0, 0.2121], ["Te", "2a", 0.4294, 0, 0.7971], ["Te", "2a", 0.6741, 0, 0.5307], ["Se", "2a", 0.1814, 0, 0.0488], ["Se", "2a", 0.9257, 0, 0.2862]], "relaxed_in": "r²SCAN+rVV10", "starting_structure": "a calculated one from the Alexandria database", "slab": {"atoms": 32, "thickness_A": 22.7, "surface_cell": {"a": 4.38, "b": 9.74, "gamma": 77.0}}}, "ground_state": {"method": "r²SCAN+rVV10", "program": "dft", "energy_above_hull_meV_per_atom": 26, "magnetic_order": "none"}, "notes_on_the_results": {"notes": ["As cut, the slab has an electric field inside, from a polar cut or from charge that passes between its sides, and it wasn't relaxed. Another termination of this face needn't have one. Such a field tilts a slab's levels, and makes its energy depend on its thickness. So its figures are unreliable, and none is given as a value."], "on_the_method": {"known_error": "None applies, since it gives no value."}}, "run_times": {"this_property": ["The learned potential PET-OMat, first guess at the structure, which DFT may not use (8 atoms): 7 s on 4 vCPUs (AMD EPYC).", "The learned potential PET-OMat, screening and relaxations of candidate slabs, 5 runs (at most 128 atoms): from 48 s (1 face) to 4.4 min (15 faces) on 16 vCPUs, summing to 8.2 min.", "r²SCAN+rVV10 relaxation in a fixed cell, 6 runs (cell with vacuum): from 32 s (40 atoms, 4 k-points, 5 steps) to 86 s (64 atoms, 6 k-points, 4 steps) on 16 vCPUs (AMD EPYC), summing to 5.5 min.", "r²SCAN+rVV10 single point, 21 runs: from 14 s (16 atoms, 36 k-points) to 3.0 min (48 atoms, 56 k-points, cell with vacuum) on 16 vCPUs (AMD EPYC), summing to 20 min.", "r²SCAN+rVV10 single point, 5 runs: from 13 s (8 atoms, 55 k-points) to 29 s (40 atoms, 2 k-points, cell with vacuum) on 4 vCPUs (AMD EPYC), summing to 90 s.", "r²SCAN+rVV10 single point with band energies, 3 runs (64 atoms, cell with vacuum): from 83 s to 2.2 min (both of those: 6 k-points, bands at 17 k-points) on 16 vCPUs (AMD EPYC), summing to 5.4 min.", "r²SCAN+rVV10 single point with band energies, 2 runs (8 atoms, bands at 1 k-point): 12 s (36 k-points) and 13 s (48 k-points) on 4 vCPUs (AMD EPYC).", "HSE06 single point with band energies (8 atoms, 48 k-points, bands at 1 k-point): 27 s on 16 vCPUs (Intel Xeon).", "HSE06 single point, 3 runs (40 atoms, cell with vacuum): from 50 s (2 k-points) to 97 s (3 k-points) on 16 vCPUs (AMD EPYC), summing to 3.6 min.", "Together these used 12 vCPU-hours.", "These runs were for 7 cuts of its faces together."]}}